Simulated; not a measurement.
{"formula": "C2H2AgN3", "space_group": "P-1", "property": "spin–orbit splittings at the band edges", "method": {"name": "r²SCAN with spin–orbit coupling", "program": "dft", "known_error": "In our tests on 11 semiconductors with no atom heavier than tellurium, r²SCAN's split-off energies were typically 5% under the measured ones (in Carrier and Wei, arXiv:cond-mat/0403409), while its gaps are usually too narrow, and its spin splittings have had only one test against measurement (Sakano et al., arXiv:1205.3005)."}, "notes": ["The bands, and so the gap, were made self-consistent with spin–orbit coupling, with no atom moved.", "The crystal has an inversion, which with time reversal keeps every level twofold, so no band's spins are split.", "Coordinates of k are in the reciprocal axes of the conventional cell.", "The remaining notes are on the crystal's structure and ground state.", "The gap in r²SCAN+rVV10 is typically 20 to 30% too narrow, by our tests."], "caution": "The crystal's structure or ground state is in some doubt; see the notes after the results.", "structure": {"cell": {"a": 7.708, "b": 8.64, "c": 11.425, "alpha": 80, "beta": 78.46, "gamma": 86.79}, "sites": [["Ag", "2i", 0.0853, 0.1594, 0.461], ["Ag", "2i", 0.1913, 0.6112, 0.7522], ["Ag", "2i", 0.3615, 0.925, 0.9597], ["Ag", "2i", 0.407, 0.3163, 0.2646], ["C", "2i", 0.046, 0.1317, 0.0972], ["C", "2i", 0.179, 0.6044, 0.3774], ["C", "2i", 0.1985, 0.011, 0.2189], ["C", "2i", 0.259, 0.1004, 0.7046], ["C", "2i", 0.2643, 0.457, 0.0136], ["C", "2i", 0.3029, 0.4621, 0.5069], ["C", "2i", 0.3466, 0.9319, 0.5922], ["C", "2i", 0.4153, 0.3339, 0.8831], ["N", "2i", 0.0007, 0.1944, 0.1971], ["N", "2i", 0.1003, 0.116, 0.2761], ["N", "2i", 0.1314, 0.665, 0.4783], ["N", "2i", 0.1689, 0.0152, 0.1063], ["N", "2i", 0.2126, 0.5719, 0.5627], ["N", "2i", 0.2473, 0.0644, 0.5965], ["N", "2i", 0.2875, 0.4773, 0.3902], ["N", "2i", 0.2872, 0.446, 0.8952], ["N", "2i", 0.361, 0.999, 0.763], ["N", "2i", 0.3691, 0.359, 0.0713], ["N", "2i", 0.4181, 0.8893, 0.6894], ["N", "2i", 0.4673, 0.2788, 0.9863], ["H", "2i", -0.0098, 0.1698, 0.0171], ["H", "2i", 0.1346, 0.652, 0.2943], ["H", "2i", 0.193, 0.2005, 0.7408], ["H", "2i", 0.1699, 0.5364, 0.0572], ["H", "2i", 0.2932, 0.933, 0.2588], ["H", "2i", 0.3665, 0.8668, 0.5179], ["H", "2i", 0.3813, 0.3709, 0.5504], ["H", "2i", 0.4706, 0.2936, 0.7989]], "relaxed_in": "r²SCAN+rVV10", "starting_structure": "a measured one from the Crystallography Open Database"}, "values": {"r²SCAN_gap_without_the_coupling_eV": 3.73, "r²SCAN_gap_with_the_coupling_eV": 3.7, "valence_top_at": "near k = (0.33, 0.25, −0.13)", "conduction_bottom_at": "Γ", "valence_spin_splitting_meV": 0, "valence_spin_splitting_coefficient_α_eV_Å": 0, "conduction_spin_splitting_meV": 0, "conduction_spin_splitting_coefficient_α_eV_Å": 0}, "ground_state": {"method": "r²SCAN+rVV10", "program": "dft", "energy_above_hull_meV_per_atom": 272, "magnetic_order": "none"}, "notes_on_the_results": {"notes": ["Without the coupling, neither edge is a threefold level that lies clear of the other bands, so no split-off energy is given.", "The remaining notes are on the crystal's structure and ground state.", "Its volume ends 6% smaller than in the measured structure from which it began.", "The crystal's strongest bonds, judged by their lengths, formed layers before its relaxation, and now form a three-dimensional network."]}, "run_times": {"this_property": ["r²SCAN single point, 2 runs (64 atoms): 11 s (18 k-points) and 30 s (60 k-points) on 16 vCPUs (AMD EPYC).", "r²SCAN single point with band energies, 2 runs (64 atoms, 18 k-points): 18 s (bands at 22 k-points) and 41 s (bands at 86 k-points) on 16 vCPUs (AMD EPYC).", "r²SCAN+SOC single point with band energies (64 atoms, 18 k-points, with a search for the band edges over many further k-points): 87 s on 16 vCPUs (AMD EPYC).", "Together these used 50 vCPU-minutes."]}}